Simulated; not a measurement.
{"formula": "AgBi2F12", "space_group": "P-1", "property": "dielectric response", "method": {"name": "r²SCAN+rVV10 finite displacements for the vibrations and the Born charges, by forces and Berry phases, and HSE06 perturbation theory for the electronic permittivity, at 0 K, in its magnetic order", "program": "dft", "known_error": "In our tests of this method on magnetic insulators in which HSE06 gave a value, most of them with a U, the electronic permittivity was typically 5% from the measured one (12 crystals, whose mean errors reached 10%), and the static one typically 7% (15, many measured at room temperature, whose mean errors reached 21%), but no tested crystal was made of layers or chains or had a moment on a 4d or 5d metal."}, "notes": ["Perturbation theory here doesn't take r²SCAN with spin, so the electronic permittivity is HSE06's, on the same structure.", "The indices and the reflectance, at normal incidence, hold well below the gap and above the vibrations, and the polarisability is by Clausius and Mossotti's relation. A single permittivity is a mean over directions, and the single index and the reflectance follow from the mean electronic permittivity. The principal indices are listed lowest first, and the birefringence is their spread.", "Tensors have x along a and y in the plane of a and b, and a Born tensor is that of the atom at its site's listed position, with a row for each direction of the field. An element's sites are numbered in the structure's order.", "The listed frequencies are harmonic, at Γ and transverse, with each degenerate set given once. Stability away from Γ wasn't calculated.", "The values leave out spin–orbit coupling.", "The remaining notes are on the crystal's structure and ground state.", "Without a U, the gap in r²SCAN+rVV10 of a compound with moments on an open d shell can be several times too narrow.", "r²SCAN+rVV10 can choose the wrong magnetic order, or give one to a crystal that really has none."], "caution": "Some of these results are doubtful; see the notes after them.", "values": {"static_permittivity": 6.07, "electronic_permittivity": 2.65, "ionic_permittivity": 3.42, "refractive_index": 1.63, "principal_refractive_indices": [1.58, 1.64, 1.658], "birefringence": 0.078, "reflectance_below_the_gap": 0.057, "electronic_polarisability_Å3_per_formula_unit": 18.1, "static_permittivity_tensor": [[5.43, 0.42, -0.23], [0.42, 5.94, 0.48], [-0.23, 0.48, 6.83]], "electronic_permittivity_tensor": [[2.61, 0.02, -0.09], [0.02, 2.74, 0.03], [-0.09, 0.03, 2.58]], "born_charges_e": [{"site": "Ag", "mean": 2.32, "tensor": [[2.25, 0.21, -0.23], [-0.01, 2.83, 0.27], [-0.5, 0.09, 1.86]]}, {"site": "Bi", "mean": 4.29, "tensor": [[4.08, 0.1, -0.57], [0.38, 4.25, 0.11], [0.22, 0.26, 4.55]]}, {"site": "F1", "mean": -0.77, "tensor": [[-0.83, 0.13, 0.06], [0.18, -0.81, -0.07], [-0.08, 0.02, -0.67]]}, {"site": "F2", "mean": -0.81, "tensor": [[-0.78, -0.19, -0.08], [-0.14, -0.74, -0.09], [-0.21, -0.25, -0.92]]}, {"site": "F3", "mean": -1.04, "tensor": [[-1.08, -0.55, 0.66], [-0.51, -0.98, 0.62], [0.36, 0.37, -1.05]]}, {"site": "F4", "mean": -1.08, "tensor": [[-0.62, 0.03, 0.03], [-0.1, -1.63, -0.89], [-0.08, -0.62, -1.0]]}, {"site": "F5", "mean": -0.83, "tensor": [[-0.68, -0.01, 0.14], [-0.07, -0.69, 0.09], [0.22, 0.11, -1.11]]}, {"site": "F6", "mean": -0.92, "tensor": [[-1.21, 0.37, -0.13], [0.27, -0.82, 0.1], [-0.19, 0.07, -0.73]]}], "infrared_active_frequencies_cm-1": [78, 85, 103, 108, 121, 136, 153, 163, 173, 184, 198, 213, 233, 311, 335, 436, 477, 534, 574, 581, 592], "permittivity_that_each_adds": [0.2, 0.07, 0.21, 0.23, 0.47, 0.13, 0.27, 0.24, 0.34, 0.43, 0.06, 0.08, 0.03, 0.05, 0.04, 0.23, 0.14, 0.05, 0.04, 0.06, 0.05], "other_optical_frequencies_cm-1": [55, 57, 74, 98, 108, 141, 152, 160, 168, 190, 219, 224, 244, 275, 297, 365, 473, 538, 577, 579, 596], "highest_polar_longitudinal_frequency_cm-1": 614}, "structure": {"cell": {"a": 5.022, "b": 5.493, "c": 8.687, "alpha": 76.87, "beta": 89.71, "gamma": 66.81}, "sites": [["Ag", "1a", 0, 0, 0], ["Bi", "2i", 0.2293, 0.5283, 0.7188], ["F", "2i", 0.1854, 0.2384, 0.2785], ["F", "2i", 0.1668, 0.2657, 0.6167], ["F", "2i", 0.1946, 0.2806, 0.9344], ["F", "2i", 0.2959, 0.7486, 0.8712], ["F", "2i", 0.3133, 0.7605, 0.5342], ["F", "2i", 0.3457, 0.7027, 0.2207]], "relaxed_in": "r²SCAN+rVV10", "starting_structure": "a measured one from the Crystallography Open Database"}, "ground_state": {"method": "r²SCAN+rVV10", "program": "dft", "energy_above_hull_meV_per_atom": 0, "magnetic_order": "antiferromagnetic"}, "notes_on_the_results": {"notes": ["Light that passes straight through the layers has indices of 1.615 and 1.658, which differ by 0.043.", "For a field straight across the layers the static permittivity is 6.83. Of the 3.42 that the ions add to the mean permittivity, 0.47 comes from the vibration at 121 cm⁻¹ (kinetic energy 68% F and 22% Ag), 0.43 from that at 184 cm⁻¹ (74% F and 21% Bi) and 0.34 from that at 173 cm⁻¹ (70% F and 22% Bi). The lowest vibration that adds 0.1 or more is at 78 cm⁻¹ (70% F and 27% Ag), and adds 0.20. The polar vibrations' mean frequency, weighted by what each adds and taken over inverse squares, is 140 cm⁻¹.", "The lowest optical vibration's kinetic energy is 61% Bi and 39% F, and the highest one's 90% F and 10% Bi.", "Where the gap without exact exchange is narrow or closed, as it is here, HSE06's electronic permittivity can be far off.", "The structure's symmetry forbids piezoelectricity.", "For comparison, the crystal was relaxed again and calculated wholly in PBEsol, with a U of 5 eV on Ag, without dispersion forces. Its volume there is 13.7% larger. That gives a mean electronic permittivity of 2.78 and a static one of 5.38, with the lowest vibration at 42 cm⁻¹. That relaxation, and any run in PBEsol with phonons or Berry phases, count in this record's times, but not in its values.", "The remaining notes are on the crystal's structure and ground state.", "Its volume ends 6% smaller than in the measured structure from which it began. The calculation leaves out thermal and zero-point expansion."]}, "run_times": {"this_property": ["r²SCAN+rVV10 finite-difference Γ-point phonons with their ground state (30 atoms, 60 k-points, spin-polarised): 2.0 h on 16 vCPUs (AMD EPYC).", "r²SCAN+rVV10 single point with Berry-phase polarisation, 46 runs (30 atoms, 175 k-points, spin-polarised): 5.0 to 10 min each on 16 vCPUs, summing to 6.1 h.", "HSE06 single point (30 atoms, 24 k-points, spin-polarised): 96 s on 16 vCPUs (AMD EPYC).", "HSE06 DFPT permittivity and Born charges with their ground state (30 atoms, 24 k-points, spin-polarised): 53 min on 32 vCPUs (AMD EPYC).", "PBEsol+U single point, 2 runs (30 atoms, 24 k-points, spin-polarised): 7 to 10 s each on 16 vCPUs (AMD EPYC).", "PBEsol+U search for the lowest filling of the orbitals (30 atoms, 8 k-points, spin-polarised, light settings): 13 s on 4 vCPUs (AMD EPYC).", "PBEsol+U relaxation, 3 runs (30 atoms, spin-polarised): from 18 s (24 k-points, 2 steps) to 39 s (24 k-points, 14 steps) on 16 vCPUs (AMD EPYC), summing to 87 s.", "PBEsol+U single point with band energies, 2 runs (30 atoms, 84 k-points, spin-polarised): 30 s (bands at 86 k-points) and 32 s (bands at 81 k-points) on 16 vCPUs (AMD EPYC).", "PBEsol+U DFPT Γ-point phonons, permittivity and Born charges with their ground state (30 atoms, 36 k-points, 96-point k-mesh for the field's response in a reduced basis, spin-polarised): 91 min on 16 vCPUs (AMD EPYC).", "Together these used 184 vCPU-hours."]}}